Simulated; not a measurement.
{"formula": "Hf3Ru2Au", "space_group": "P4/mmm", "property": "relaxed structure and formation energy", "method": {"name": "r²SCAN", "program": "our DFT code", "known_error": "On alloys and other crystals with few anions or none in our tests, it missed measured formation enthalpies by 0.05 eV per atom and volumes by 1.5% on average. Its competing phases and elements may have used any of our builds. Put on one zero, their energies agreed within 0.13 meV per atom in nine of ten, but about one magnetic run in fifty ended in another state."}, "notes": ["A learned potential took the relaxation's first steps, and DFT finished it. No distortion of lower symmetry was looked for, except any that an order of spins or orbitals brings, so the crystal may be unstable against one.", "The values with spin–orbit coupling rest on a further run, with no atom moved. All the others leave it out. In our tests on six compounds, our DFT code and VASP differed by 0.01 eV per atom on average in the coupling's effect on the formation energy.", "The hull is built from a list of measured and predicted phases of these elements, in the same method. Most of those were relaxed by a learned potential and then loosely by DFT, which in a few left the potential's cell as it was.", "In our tests the cohesive energies of 22 transition metals missed by 0.4 eV per atom on average, and a compound carries its elements' errors in proportion.", "The states at the Fermi level are averaged over about 0.1 eV.", "A label such as Hf1 counts that element's sites, in the structure's order.", "The formation energy is relative to hcp Hf, hcp Ru and fcc Au.", "Our list of phases has no other structure of this formula, so none was compared."], "structure": {"cell": {"a": 3.213, "c": 10.317}, "sites": [["Hf", "1a", 0, 0, 0], ["Hf", "2g", 0, 0, 0.3164], ["Ru", "2h", 0.5, 0.5, 0.1595], ["Au", "1d", 0.5, 0.5, 0.5]], "relaxed_in": "r²SCAN", "before_relaxation": {"source": "a calculated one from the Alexandria database", "space_group": "P4/mmm", "cell": {"a": 3.234, "c": 10.314}, "sites": [["Hf", "1a", 0, 0, 0], ["Hf", "2g", 0, 0, 0.3177], ["Ru", "2h", 0.5, 0.5, 0.1596], ["Au", "1d", 0.5, 0.5, 0.5]]}}, "values": {"formation_energy_eV_per_atom": -0.705, "energy_above_hull_meV_per_atom": 65, "cohesive_energy_eV_per_atom": 6.56, "band_gap_eV": 0.0, "states_at_fermi_level_per_eV_per_atom": 0.41, "unenhanced_sommerfeld_coefficient_mJ_per_K2_per_mol_of_atoms": 0.98, "density_g_per_cm3": 14.57, "volume_Å3_per_atom": 17.75, "magnetic_order": "none", "formation_energy_with_spin_orbit_eV_per_atom": -0.722, "band_gap_with_spin_orbit_eV": 0.0, "states_at_fermi_level_with_spin_orbit_per_eV_per_atom": 0.41, "dimensions_of_bonding": 3, "is_polar": false, "nearest_neighbours_Å": {"Hf–Ru": 2.79, "Hf–Au": 2.96}, "neighbours": {"Hf1": "8 Ru at 2.81 Å and 6 Hf (4 at 3.21 and 2 at 3.26 Å)", "Hf2": "4 Ru at 2.79 Å, 4 Au at 2.96 Å and 6 Hf (4 at 3.21, 1 at 3.26 and 1 at 3.79 Å)", "Ru": "8 Hf (4 at 2.79 and 4 at 2.81 Å) and 5 Ru (4 at 3.21 and 1 at 3.29 Å)", "Au": "8 Hf at 2.96 Å and 4 Au at 3.21 Å"}, "shortest_distances_of_other_pairs_Å": {"Ru–Au": 3.51}, "lowest_mixture_of_other_formulas": [{"formula": "HfRu", "space_group": "Pm-3m", "share_of_atoms": 0.667, "formation_energy_eV_per_atom": -0.864, "structure_is_from": "the Materials Project"}, {"formula": "HfAu", "space_group": "P4/nmm", "share_of_atoms": 0.333, "formation_energy_eV_per_atom": -0.584, "structure_is_from": "the Materials Project"}], "energy_above_that_mixture_meV_per_atom": 65}, "notes_on_the_results": {"notes": ["No lower state came from starting with parallel or opposed spins."]}, "run_times": {"relaxation_and_ground_state": ["The learned potential PET-MAD, first guess at the structure, which DFT may not use (6 atoms): 12 s on 4 vCPUs (AMD EPYC).", "Our DFT code, r²SCAN single point, 11 runs: from 7 s (6 atoms, 100 k-points, spin-polarised) to 22 s (12 atoms, 144 k-points, spin-polarised, light settings) on 4 vCPUs (AMD EPYC), summing to 2.6 min.", "Our DFT code, r²SCAN relaxation (6 atoms, 384 k-points, 6 steps): 19 s on 4 vCPUs (AMD EPYC).", "Our DFT code, r²SCAN relaxation (6 atoms, 864 k-points, 4 steps): 10 s on 16 vCPUs (AMD EPYC).", "Our DFT code, r²SCAN single point with band energies (6 atoms, 432 k-points, bands at 207 k-points): 25 s on 4 vCPUs (AMD EPYC).", "Our DFT code, r²SCAN single point with density of states (6 atoms, 243 k-points, 1,944-point k-mesh for the density of states): 10 s on 4 vCPUs (AMD EPYC).", "Our DFT code, r²SCAN+SOC single point with density of states (6 atoms, 243 k-points, 1,944-point k-mesh for the density of states): 18 s on 16 vCPUs (AMD EPYC).", "Together these used 22 vCPU-minutes."]}}